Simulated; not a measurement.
{"formula": "GaAl3N4", "space_group": "Pmn2_1", "property": "self-trapping of a carrier as a small polaron", "of": {"carrier": "hole"}, "method": {"name": "r²SCAN supercell at one k-point, searched from several distortions in PBEsol, with the carrier's self-interaction avoided by taking its energy from an orbital of the distorted, neutral cell and its forces from a run with a twentieth of it, and corrected for the cell's size", "program": "VASP 6.6.1, with our DFT code for the permittivities, and pydefect 0.10.1 for the correction", "known_error": "In 34 cases in oxides and halides, of which only three were free holes, it agreed with measurement on whether a carrier traps itself."}, "notes": ["A starting distortion around a single atom was calculated for N, and for no other element.", "Only a few of the crystal's bonds and sites were distorted, so a trap elsewhere isn't ruled out.", "The remaining notes are on the crystal's structure and ground state.", "The gap in r²SCAN is typically 20 to 30% too narrow, by our tests."], "values": {"trapping_energy_eV": 0.0}, "structure": {"cell": {"a": 6.248, "b": 5.41, "c": 5.039}, "sites": [["Ga", "2a", 0, 0.1661, 0], ["Al", "2a", 0, 0.8314, 0.4996], ["Al", "4b", 0.2499, 0.3339, 0.4995], ["N", "2a", 0, 0.1651, 0.3899], ["N", "2a", 0, 0.8248, 0.876], ["N", "4b", 0.2444, 0.6631, 0.3758]], "relaxed_in": "r²SCAN", "starting_structure": "a calculated one from the Alexandria database"}, "ground_state": {"method": "r²SCAN", "program": "our DFT code", "energy_above_hull_meV_per_atom": 2, "magnetic_order": "none"}, "notes_on_the_results": {"notes": ["The supercell has 64 atoms, and its images lie 9.7 Å apart. In that cell, at one mean-value k-point, away from Γ, VASP relaxed three starting distortions with PBEsol, and then with r²SCAN the lowest that stayed localised and the likeliest that didn't. In r²SCAN, at that k-point, the undistorted cell's highest filled orbital is 88% on N and 7% on Ga, counting only what lies within spheres about the atoms.", "No self-trapped hole was found. Held on a single N (one with 3 Al and 1 Ga neighbours), it costs 0.20 eV more than a free hole at the valence-band top, and is on the verge of spreading out. So the trapping energy is given as 0. A large polaron, wider than the cell, isn't ruled out."]}, "run_times": {"this_property": ["Our DFT code, r²SCAN single point (16 atoms, 54 k-points): 5 s on 4 vCPUs (AMD EPYC).", "Our DFT code, r²SCAN DFPT Γ-point phonons, permittivity and Born charges with their ground state (16 atoms, 54 k-points, further k-points of its own for the field's response): 25 s on 16 vCPUs (AMD EPYC).", "pydefect, finite-size charge corrections, 5 runs: 2 to 3 s each on 4 vCPUs (AMD EPYC), summing to 12 s."]}}